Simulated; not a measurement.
{"formula": "V2WRh9", "space_group": "P4/mmm", "property": "Bader charges", "method": {"name": "r²SCAN, with Bader's analysis of the density", "program": "our DFT code", "known_error": "In our tests on over 100 crystals, our DFT code's and VASP's mean charges of an element differed by 0.01 e in the median, and by about 0.3 e at most, in perchlorates, where our DFT code's match a calculation with all the electrons."}, "notes": ["Sites are numbered by element in the order of the structure's list, and are given only where an element's atoms differ by 0.05 e or more.", "A Bader charge is not an oxidation state: in a salt it's usually smaller, and in an alloy it also counts how the atoms share the space.", "Our own script averages the atoms' charges, and gives any maximum of the density on a bond between two like atoms of a non-metal or metalloid to those atoms.", "Electrons between the atoms, as in an electride, count as an atom's unless the density has a maximum there.", "The values leave out spin–orbit coupling."], "values": {"mean_charges_e": {"V": 1.29, "W": 1.14, "Rh": -0.41}, "charges_of_unlike_sites_e": {"Rh1": -0.37, "Rh2": -0.45, "Rh3": -0.43, "Rh4": -0.4}, "mean_basin_volumes_Å3": {"V": 9.2, "W": 12.9, "Rh": 14.7}}, "structure": {"cell": {"a": 3.797, "c": 11.375}, "sites": [["V", "2g", 0, 0, 0.3373], ["W", "1a", 0, 0, 0], ["Rh", "1c", 0.5, 0.5, 0], ["Rh", "2e", 0, 0.5, 0.5], ["Rh", "2h", 0.5, 0.5, 0.3339], ["Rh", "4i", 0, 0.5, 0.1682]], "relaxed_in": "r²SCAN", "starting_structure": "a calculated one from the Alexandria database"}, "ground_state": {"method": "r²SCAN", "program": "our DFT code", "energy_above_hull_meV_per_atom": 20, "magnetic_order": "none"}, "run_times": {"this_property": ["Our DFT code, r²SCAN single point with Bader charges (12 atoms, 486 k-points): 56 s on 4 vCPUs (Intel Xeon)."]}}